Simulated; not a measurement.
{"formula": "LaAu2ZnAl2", "space_group": "P-3m1", "property": "Bader charges", "method": {"name": "r²SCAN, with Bader's analysis of the density", "program": "our DFT code", "known_error": "In our tests on over 100 crystals, our DFT code's and VASP's mean charges of an element differed by 0.01 e in the median, and by about 0.3 e at most, in perchlorates, where our DFT code's match a calculation with all the electrons."}, "notes": ["A Bader charge is not an oxidation state: in a salt it's usually smaller, and in an alloy it also counts how the atoms share the space.", "Our own script averages the atoms' charges, and gives any maximum of the density on a bond between two like atoms of a non-metal or metalloid to those atoms.", "Electrons between the atoms, as in an electride, count as an atom's unless the density has a maximum there.", "The values leave out spin–orbit coupling."], "values": {"mean_charges_e": {"La": 1.6, "Au": -2.36, "Zn": 0.14, "Al": 1.49}, "mean_basin_volumes_Å3": {"La": 23.0, "Au": 31.4, "Zn": 14.7, "Al": 10.2}}, "structure": {"cell": {"a": 4.398, "c": 7.206}, "sites": [["La", "1a", 0, 0, 0], ["Au", "2d", "1/3", "2/3", 0.2935], ["Zn", "1b", 0, 0, 0.5], ["Al", "2d", "1/3", "2/3", 0.6752]], "relaxed_in": "r²SCAN", "starting_structure": "a calculated one from the Alexandria database"}, "ground_state": {"method": "r²SCAN", "program": "our DFT code", "energy_above_hull_meV_per_atom": 104, "magnetic_order": "none"}, "run_times": {"this_property": ["Our DFT code, r²SCAN single point with Bader charges (6 atoms, 847 k-points): 34 s on 4 vCPUs (Intel Xeon)."]}}